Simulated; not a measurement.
{"material": "amorphous SiO₂/largely crystalline HfO₂ with an oxide layer of 75% Li and 25% W", "family": "dipole layers between amorphous silica and largely crystalline hafnia", "design": {"dopant": "Li", "codopant": "W", "share": 25}, "added_cations_1e14_per_cm2": {"Li": 5.44, "W": 1.81}, "method": "Learned potentials made this structure. NEP89 quenched the two films, and PET-MAD relaxed them, and then, with every mass set to 25 u, melted the middle of the stack at 5000 K, held it at 3200 K for 4.5 ps, cooled it to 1400 K in 9 ps and then to 100 K, and relaxed it. r²SCAN at 500 eV (PAW, Γ point, dipole correction) then relaxed it for up to 12 steps, towards 0.12 eV/Å. Atoms tagged 0 stayed where the potentials put them, and those tagged 2 moved as one body. The undoped stacks' and crystalline oxides' values were calculated beforehand in the DFT code, with the same PAW files. A threshold shift is the vacuum step of a blank, which is the same stack with a layer of HfO₂, less this stack's.", "check_against_measurements": "This method missed its check: for six elements, differences between mean shifts were 0.32 V off, where 0.25 was allowed and predicting no change gives 0.44. That supports a large change's direction, and not its size. The other quantities are unchecked. No measured shift was compared for Li. No measured shift was compared for W.", "limits": "There is no silicon channel, gate metal or fixed charge, and the layer was put at the interface by hand. The potentials have no explicit long-range electrostatics. PET-MAD's energies favour large dipoles more than r²SCAN's do, so it probably exaggerates differences between layers. The slab's free faces can set its gap. The melt's height is fixed by an assumed volume for each oxide, which the added thickness mostly repeats.", "note": "This is one small glass. Its step scatters from glass to glass by 0.6 to 1.2 V, depending on the layer, so only the mean of many is a prediction. A state's shares are as the DFT code divides it among the atoms, and another division would give other shares.", "zero_of_the_shifts": "The blank only adds HfO₂ to HfO₂, which should shift nothing, yet its vacuum step lies 0.26 ± 0.05 V from that of the stack with no layer, for an unknown cause. So the zero of these shifts is unsure by about that much, and those from the blank were mostly more negative than the measured ones.", "threshold_shift_of_all_cells_V": {"mean": -0.741, "standard_error": 0.079, "cells": 127, "mean_from_the_stack_with_no_layer": -0.474}, "r2SCAN": {"vacuum_step_hafnia_less_silica_eV": 0.567, "slab_gap_eV": 3.255, "highest_filled_state_shares": {"Si": 0.0, "O": 0.95, "Hf": 0.05, "Li": 0.0, "W": 0.0}, "lowest_empty_state_shares": {"Si": 0.0, "O": 0.37, "Hf": 0.09, "Li": 0.01, "W": 0.53}, "threshold_shift_V": -2.484, "largest_force_left_eV_per_angstrom": 0.863, "dopants": {"Li": {"effective_coordination_number": 3.29, "oxygen_bond_angstrom": 1.986, "share_of_its_oxygens_on_Si": 0.35, "share_of_its_oxygens_on_Hf": 0.78}, "W": {"effective_coordination_number": 4.3, "oxygen_bond_angstrom": 1.815, "share_of_its_oxygens_on_Si": 0.11, "share_of_its_oxygens_on_Hf": 0.78}}, "Si_O_Si_bridges": 44, "oxygens_on_one_Si": 8, "O_O_bonds": 0}, "structure_from_the_learned_potentials": {"cell_angstrom": [10.5, 10.5, 28.0], "elements": "Si Si O O Si O Si O O O O O Si O O O Si O O O O Si O O Si O O O O O Si O O O O O O Si O O Si O O O Si O O O O O O Si O Si O O O Si O Si Si O Si Si Si Si Si O Si O Si O O O O Hf O Hf O O Hf O O Hf Hf Hf O Hf Hf O Hf O O O O O O O O Hf Hf O O O Hf Hf O Hf O O O O O Hf O O Hf Hf O O O Hf O O O O O Hf O O O Hf Hf O O O O Hf Hf Hf O O O O Li O O Li O O W Li O O W O Li Li O O Li", "tags": "11101100101010010100111100111001100011101110011100100000011110100000011022212222111112112111122221212221221222112112221111211121112221221121212111111111111111111", "positions_angstrom": [[9.098, 8.505, 11.251], [0.719, 4.374, 11.723], [9.377, 7.541, 9.968], [8.092, 8.083, 7.649], [0.233, 2.854, 9.0], [6.186, 6.552, 13.305], [3.524, 4.917, 7.675], [3.116, 3.634, 6.73], [10.239, 8.327, 12.372], [4.098, 6.416, 5.183], [4.21, 2.656, 11.173], [0.769, 2.7, 5.754], [3.681, 3.582, 12.405], [2.774, 8.664, 6.153], [2.64, 6.227, 7.316], [7.627, 1.527, 9.599], [5.498, 5.743, 5.815], [0.53, 4.054, 10.095], [1.29, 6.825, 5.227], [4.812, 10.078, 5.747], [5.788, 9.666, 9.811], [4.669, 3.234, 9.747], [0.758, 5.955, 12.026], [3.28, 9.649, 10.77], [6.309, 0.128, 5.941], [5.06, 5.32, 7.322], [4.551, 7.504, 11.398], [2.09, 3.71, 12.278], [3.574, 4.306, 9.183], [6.863, 2.955, 7.384], [2.055, 2.389, 6.71], [5.001, 1.846, 8.939], [4.425, 4.989, 12.103], [10.346, 6.828, 7.568], [1.585, 2.335, 8.268], [8.13, 5.674, 8.662], [2.297, 0.154, 13.115], [8.862, 1.048, 10.504], [4.69, 9.313, 13.142], [6.619, 6.899, 5.759], [8.511, 3.3, 12.281], [10.214, 1.632, 9.887], [6.484, 6.137, 10.695], [3.594, 10.123, 8.182], [2.75, 7.057, 5.922], [8.269, 4.166, 10.911], [6.124, 3.922, 9.628], [9.145, 10.002, 10.669], [6.418, 1.572, 5.182], [9.166, 7.465, 5.327], [8.627, 1.676, 11.994], [3.431, 10.082, 6.576], [10.021, 4.987, 5.817], [7.791, 7.989, 6.042], [2.642, 0.963, 6.212], [6.151, 4.342, 5.208], [6.517, 0.387, 7.526], [3.609, 8.693, 12.097], [7.608, 8.284, 11.8], [0.843, 7.272, 13.003], [4.31, 9.981, 9.589], [9.66, 3.036, 7.737], [7.306, 4.978, 9.909], [9.029, 7.041, 8.488], [10.364, 6.546, 5.957], [6.956, 3.012, 5.751], [6.589, 1.735, 8.412], [8.534, 3.008, 5.355], [9.867, 3.431, 6.162], [10.029, 3.736, 12.644], [5.402, 6.233, 11.938], [7.341, 9.453, 5.489], [6.014, 7.605, 22.812], [8.406, 9.354, 20.805], [3.207, 0.604, 22.76], [5.702, 4.064, 17.643], [5.685, 2.355, 21.001], [9.823, 0.601, 21.29], [6.014, 0.605, 22.812], [3.157, 9.356, 20.803], [5.666, 7.786, 17.303], [6.228, 0.842, 15.448], [9.301, 3.403, 16.844], [8.355, 2.49, 18.579], [5.935, 2.707, 14.794], [7.158, 9.354, 22.39], [1.065, 2.206, 17.645], [5.081, 0.729, 17.274], [4.572, 7.605, 21.285], [6.574, 4.26, 15.774], [3.032, 9.203, 18.669], [9.714, 7.577, 19.218], [1.329, 9.661, 17.756], [5.685, 5.854, 21.0], [3.156, 2.356, 20.803], [0.765, 0.602, 22.816], [3.156, 5.858, 20.803], [4.713, 5.911, 17.208], [8.455, 4.106, 22.764], [7.792, 9.951, 16.032], [1.91, 5.852, 22.39], [6.014, 4.106, 22.814], [0.435, 9.353, 21.002], [0.488, 7.012, 14.551], [7.159, 5.854, 22.39], [1.91, 2.352, 22.39], [2.118, 7.303, 17.862], [7.159, 2.354, 22.391], [0.764, 4.103, 22.818], [3.205, 4.105, 22.758], [8.006, 9.862, 14.015], [4.401, 7.65, 19.154], [8.406, 2.356, 20.806], [3.266, 5.85, 18.698], [8.596, 1.078, 16.835], [3.206, 7.605, 22.761], [9.822, 7.602, 21.29], [4.573, 4.106, 21.286], [9.566, 9.062, 16.608], [9.789, 4.05, 19.179], [4.042, 0.485, 19.007], [8.81, 5.917, 18.693], [0.434, 5.853, 21.004], [7.312, 7.047, 18.033], [7.362, 4.348, 18.652], [3.244, 0.883, 15.783], [0.434, 2.353, 21.005], [10.473, 0.534, 17.382], [6.421, 2.041, 18.179], [6.613, 9.723, 17.684], [0.766, 7.602, 22.815], [1.911, 9.351, 22.389], [9.822, 4.102, 21.291], [10.272, 5.883, 17.1], [8.455, 7.605, 22.765], [8.455, 0.603, 22.763], [4.377, 4.165, 19.166], [0.612, 7.721, 16.53], [4.574, 0.606, 21.287], [6.524, 8.618, 13.51], [5.684, 9.356, 21.0], [9.599, 0.81, 19.148], [8.406, 5.857, 20.805], [6.523, 8.213, 15.479], [2.244, 2.686, 19.184], [4.212, 9.263, 17.059], [2.317, 7.925, 12.68], [7.206, 5.314, 14.416], [2.053, 8.77, 15.322], [7.356, 3.483, 13.373], [2.054, 10.472, 14.822], [9.506, 0.375, 13.543], [0.392, 0.624, 15.162], [1.37, 3.985, 15.626], [0.495, 3.985, 17.13], [4.66, 2.709, 16.493], [6.429, 8.081, 10.284], [3.011, 2.895, 15.532], [4.18, 3.013, 13.816], [1.813, 4.533, 18.367], [8.286, 8.91, 18.975]]}, "structure_after_r2SCAN": {"cell_angstrom": [10.5, 10.5, 28.0], "elements": "Si Si O O Si O Si O O O O O Si O O O Si O O O O Si O O Si O O O O O Si O O O O O O Si O O Si O O O Si O O O O O O Si O Si O O O Si O Si Si O Si Si Si Si Si O Si O Si O O O O Hf O Hf O O Hf O O Hf Hf Hf O Hf Hf O Hf O O O O O O O O Hf Hf O O O Hf Hf O Hf O O O O O Hf O O Hf Hf O O O Hf O O O O O Hf O O O Hf Hf O O O O Hf Hf Hf O O O O Li O O Li O O W Li O O W O Li Li O O Li", "tags": "11101100101010010100111100111001100011101110011100100000011110100000011022212222111112112111122221212221221222112112221111211121112221221121212111111111111111111", "positions_angstrom": [[9.106, 8.608, 11.194], [0.693, 4.556, 11.668], [9.401, 7.622, 9.925], [8.092, 8.083, 7.649], [0.245, 2.912, 9.004], [6.048, 6.771, 13.21], [3.524, 4.917, 7.675], [3.116, 3.634, 6.73], [10.299, 8.519, 12.258], [4.098, 6.416, 5.183], [4.282, 2.901, 11.278], [0.769, 2.7, 5.754], [3.627, 3.929, 12.38], [2.774, 8.664, 6.153], [2.64, 6.227, 7.316], [7.666, 1.676, 9.56], [5.498, 5.743, 5.815], [0.498, 4.176, 10.036], [1.29, 6.825, 5.227], [4.812, 10.078, 5.747], [5.884, 9.986, 9.77], [4.657, 3.314, 9.796], [0.77, 6.128, 11.988], [3.424, 10.162, 10.722], [6.309, 0.128, 5.941], [5.06, 5.32, 7.322], [4.572, 7.982, 11.345], [2.041, 3.835, 12.19], [3.536, 4.312, 9.176], [6.863, 2.955, 7.384], [2.055, 2.389, 6.71], [4.953, 1.826, 9.033], [4.165, 5.384, 11.938], [10.346, 6.828, 7.568], [1.585, 2.335, 8.268], [8.13, 5.674, 8.662], [2.547, 0.029, 12.884], [8.856, 1.168, 10.506], [4.795, 9.621, 13.172], [6.619, 6.899, 5.759], [8.476, 3.483, 12.247], [10.244, 1.716, 9.932], [6.288, 6.293, 10.564], [3.594, 10.123, 8.182], [2.75, 7.057, 5.922], [8.181, 4.37, 10.916], [6.095, 3.969, 9.561], [9.065, 10.112, 10.614], [6.418, 1.572, 5.182], [9.166, 7.465, 5.327], [8.598, 1.858, 11.957], [3.431, 10.082, 6.576], [10.021, 4.987, 5.817], [7.791, 7.989, 6.042], [2.642, 0.963, 6.212], [6.151, 4.342, 5.208], [6.517, 0.387, 7.526], [3.554, 9.257, 12.131], [7.647, 8.32, 11.768], [0.936, 7.504, 12.904], [4.432, 10.433, 9.525], [9.66, 3.036, 7.737], [7.192, 5.117, 9.901], [9.029, 7.041, 8.488], [10.364, 6.546, 5.957], [6.956, 3.012, 5.751], [6.589, 1.735, 8.412], [8.534, 3.008, 5.355], [9.867, 3.431, 6.162], [9.998, 3.921, 12.582], [5.224, 6.591, 11.835], [7.341, 9.453, 5.489], [6.186, 8.072, 22.692], [8.578, 9.821, 20.685], [3.378, 1.071, 22.64], [5.835, 4.45, 17.547], [5.857, 2.822, 20.881], [9.995, 1.068, 21.17], [6.185, 1.072, 22.692], [3.329, 9.823, 20.683], [5.806, 8.183, 17.252], [6.339, 1.205, 15.349], [9.531, 3.7, 16.742], [8.524, 2.926, 18.478], [5.896, 3.038, 14.736], [7.33, 9.821, 22.27], [1.392, 2.621, 17.346], [5.273, 1.099, 17.211], [4.744, 8.072, 21.166], [6.618, 4.584, 15.659], [3.138, 9.647, 18.562], [9.901, 8.028, 19.075], [1.471, 10.122, 17.576], [5.857, 6.321, 20.88], [3.328, 2.823, 20.683], [0.936, 1.068, 22.696], [3.328, 6.325, 20.683], [4.879, 6.318, 17.134], [8.626, 4.573, 22.644], [7.927, 10.299, 15.892], [2.082, 6.319, 22.27], [6.185, 4.573, 22.694], [0.606, 9.82, 20.882], [0.612, 7.373, 14.475], [7.331, 6.321, 22.271], [2.081, 2.82, 22.27], [2.236, 7.74, 17.801], [7.33, 2.821, 22.271], [0.936, 4.57, 22.698], [3.377, 4.572, 22.639], [8.054, 10.113, 13.866], [4.53, 8.1, 19.045], [8.578, 2.823, 20.686], [3.416, 6.294, 18.599], [8.758, 1.424, 16.632], [3.378, 8.072, 22.642], [9.994, 8.069, 21.171], [4.745, 4.573, 21.166], [9.708, 9.435, 16.42], [9.958, 4.507, 19.044], [4.119, 0.968, 18.863], [8.962, 6.368, 18.605], [0.606, 6.32, 20.884], [7.429, 7.528, 18.08], [7.528, 4.782, 18.473], [3.441, 1.198, 15.49], [0.605, 2.82, 20.886], [10.65, 1.027, 17.184], [6.602, 2.441, 18.079], [6.788, 10.118, 17.574], [0.938, 8.07, 22.695], [2.082, 9.818, 22.27], [9.994, 4.569, 21.171], [10.382, 6.275, 16.986], [8.627, 8.072, 22.645], [8.627, 1.07, 22.643], [4.498, 4.577, 19.052], [0.722, 8.098, 16.459], [4.745, 1.073, 21.168], [6.567, 8.821, 13.454], [5.856, 9.822, 20.88], [9.843, 1.322, 18.971], [8.578, 6.324, 20.686], [6.662, 8.478, 15.414], [2.817, 3.078, 18.891], [4.363, 9.685, 16.986], [2.385, 8.129, 12.525], [7.143, 5.6, 14.242], [2.276, 9.051, 15.301], [7.317, 3.693, 13.314], [2.273, 10.678, 14.648], [9.589, 0.596, 13.456], [0.633, 0.898, 14.889], [1.507, 4.545, 15.477], [0.681, 4.417, 17.004], [4.711, 3.049, 16.481], [6.304, 8.37, 10.312], [2.993, 3.197, 15.579], [4.135, 3.475, 13.818], [1.985, 4.964, 18.226], [8.351, 9.291, 18.879]]}, "run_times": ["melt and quench of 2 cells with the learned potential PET-MAD, 64 runs (161 atoms): 2,930 to 5,419 s each on 4 vCPUs (AMD EPYC, Intel Xeon).", "r²SCAN relaxation, 127 runs (161 atoms): 95 to 744 s each on 16 vCPUs (AMD EPYC, Intel Xeon).", "HSE06 single point, 4 runs (161 atoms): 447 to 603 s each on 16 vCPUs (AMD EPYC, Intel Xeon)."]}